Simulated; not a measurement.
{"formula": "BaZnF4", "space_group": "Pnma", "property": "refractive index and optical absorption", "method": {"name": "r²SCAN by independent particles, moved to HSE06's gap, without excitons, local fields, phonons or spin–orbit coupling", "program": "dft", "known_error": "In our tests on 54 crystals with direct gaps over 1.2 eV, it missed the refractive index measured below the gap by 3% on average, while Abbe numbers were about a quarter too high, and absorption near the edge was often only half the measured."}, "notes": ["The onsets rest on HSE06's gap, which is too narrow in such halides, and leave out excitons, which lower a real edge and so take back part of that error. In our tests on five, that gap lay from 1.5 eV under the measured edge of absorption to 0.3 above it.", "The remaining notes are on the crystal's structure and ground state.", "The gap of a halide in r²SCAN is typically 25 to 35% too narrow, by our tests."], "caution": "The crystal's structure or ground state is in some doubt; see the notes after the results.", "structure": {"cell": {"a": 5.762, "b": 4.24, "c": 14.495}, "sites": [["Ba", "4c", 0.2506, 0.25, 0.1029], ["Zn", "4c", 0.2178, 0.25, 0.8394], ["F", "4c", -0.0167, 0.25, 0.5732], ["F", "4c", 0.0071, 0.25, 0.9455], ["F", "4c", 0.2867, 0.25, 0.3306], ["F", "4c", 0.3947, 0.25, 0.7246]], "relaxed_in": "r²SCAN", "starting_structure": "a calculated one from the Alexandria database"}, "values": {"refractive_index_at_long_wavelengths": 1.52, "electronic_permittivity": 2.32, "refractive_index_at_589_nm": 1.53, "refractive_index_at_589_nm_by_polarisation": {"along a": 1.53, "along b": 1.54, "along c": 1.52}, "birefringence_at_long_wavelengths": 0.014, "birefringence_at_589_nm": 0.015, "abbe_number": 92, "onset_of_direct_absorption_at_1_per_μm_eV": 8.21, "onset_above_band_gap_eV": 1.19, "onset_of_direct_absorption_at_10_per_μm_eV": 8.78, "direct_absorption_at_589_nm_per_μm": 0, "efficiency_of_an_ideal_solar_cell_0.5_μm_thick_by_direct_absorption_percent": 0.0}, "measured": ["Measured on BaZnF4 (Cmc21): refractive index 1.507 (at 1060 nm, middle principal value).", "Measured on BaZnF4 (Cmc21): refractive index 1.499 (at 1060 nm, least principal value).", "Measured on BaZnF4 (Cmc21): refractive index 1.517 (at 530 nm, along c).", "Measured on BaZnF4 (Cmc21): refractive index 1.524 (at 530 nm, greatest principal value).", "Measured on BaZnF4 (Cmc21): refractive index 1.498 (single crystal, least principal value, along b axis (A21am setting))."], "ground_state": {"method": "r²SCAN", "program": "dft", "energy_above_hull_meV_per_atom": 8, "magnetic_order": "none"}, "notes_on_the_results": {"notes": ["Every transition is moved up by 1.70 eV, which makes the least direct gap 7.11 eV, as in HSE06. The band gap in HSE06 is 7.02 eV, and without phonons nothing is absorbed between the two.", "The transition across r²SCAN's least direct gap, at Γ, is weak: its Kane energy 2|p|²/m is 0.04 eV, as a mean over polarisations (0.12 along a, 0.00 along b and 0.00 along c). The first transition at that point whose mean Kane energy is 1 eV or more lies 1.08 eV higher.", "Direct absorption that is under 1 per μm, but can still matter in a thick piece, begins at the least direct gap of 7.11 eV.", "Some polarisation reaches 1 per μm at 8.12 eV, and at 8.39 eV all of them do, a spread of 0.26 eV. By axis, it is first reached at 8.12 eV along a, 8.19 eV along b and 8.39 eV along c.", "Up to 14 eV, the mean ε₂, smoothed by 0.1 eV, has a peak of 2.3 at 12.4 eV.", "The remaining notes are on the crystal's structure and ground state.", "The crystal's relaxation moved far from the starting structure.", "Another structure of this formula, a measured one (COD 2104455) in space group Cmc2_1, lies 6 meV per atom below the crystal."]}, "run_times": {"this_property": ["HSE06 single point with band energies (24 atoms, 18 k-points, bands at 5 k-points): 18 s on 16 vCPUs (AMD EPYC).", "r²SCAN single point with independent-particle optics (24 atoms, 48 k-points, 24-point k-mesh for the optics, 195 bands, k·p interpolation between the k-points): 93 s on 4 vCPUs (AMD EPYC).", "r²SCAN single point with independent-particle optics (24 atoms, 48 k-points, 1 k-point for the optics, 67 empty bands): 35 s on 4 vCPUs (AMD EPYC).", "Together these used 13 vCPU-minutes."]}}